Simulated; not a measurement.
{"formula": "Ba3NdRu2O9", "space_group": "P6_3/m", "property": "electric field gradients and quadrupole couplings", "method": {"name": "r²SCAN", "program": "our DFT code", "known_error": "In our tests on 74 crystals, none a known magnet or with a U, 83 quadrupole couplings lay typically 10% from the measured ones, but small ones can be far off, and in four salts with nearly degenerate d orbitals Fe's Mössbauer splittings were mostly 1.6 to 3 times too large."}, "notes": ["The gradients are for atoms at rest. Vzz is the tensor's principal value of largest size. A coupling is the size of eQVzz/h, for the isotope's tabulated quadrupole moment Q (Stone, IAEA, INDC(NDS)-0833, 2021). A site's number counts its element's sites in the structure's order.", "The gradients are those of the magnetic state, whose order, uneven filling of the orbitals or slight distortion can give a site a gradient or an asymmetry that the structure's symmetry forbids. Where it makes a site's atoms differ, the largest is given. An NQR line leaves out the hyperfine field of that order, which would split it.", "Any hyperfine field from the 4f moments of Nd is left out.", "The remaining notes are on the crystal's structure and ground state.", "Nd is calculated as trivalent, with its 4f electrons held in the core, so their moment and levels are left out. Its PAW file is pslibrary's, regenerated with an added f projector that was set by agreement with VASP.", "r²SCAN can choose the wrong magnetic order, or give one to a crystal that really has none."], "caution": "The crystal's structure or ground state is in some doubt; see the notes after the results.", "structure": {"cell": {"a": 5.962, "c": 14.855}, "sites": [["Ba", "2a", 0, 0, 0.25], ["Ba", "4f", "1/3", "2/3", 0.1068], ["Nd", "2b", 0, 0, 0], ["Ru", "4f", "1/3", "2/3", 0.664], ["O", "6h", 0.4928, 0.0224, 0.25], ["O", "12i", 0.1574, 0.3558, 0.5936]], "relaxed_in": "r²SCAN", "starting_structure": "a measured one from the Crystallography Open Database"}, "values": {"sites": {"Ba1": {"Vzz_1e21_V_per_m2": 2.71, "asymmetry": 0.06, "isotope": "137Ba", "quadrupole_coupling_size_MHz": 15.5, "highest_NQR_line_MHz": 7.74}, "Ba2": {"Vzz_1e21_V_per_m2": 3.16, "asymmetry": 0.02, "isotope": "137Ba", "quadrupole_coupling_size_MHz": 18.0, "highest_NQR_line_MHz": 9.01}, "Nd": {"Vzz_1e21_V_per_m2": null}, "Ru": {"Vzz_1e21_V_per_m2": -9.85, "asymmetry": 0.07, "isotope": "101Ru", "quadrupole_coupling_size_MHz": 110, "highest_NQR_line_MHz": 32.8}, "O1": {"Vzz_1e21_V_per_m2": -5.18, "asymmetry": 0.12, "Vzz_axis": "at right angles to c", "isotope": "17O", "quadrupole_coupling_size_MHz": 3.21, "highest_NQR_line_MHz": 0.959}, "O2": {"Vzz_1e21_V_per_m2": 5.37, "asymmetry": 0.38, "Vzz_axis": "towards a neighbouring Ru", "isotope": "17O", "quadrupole_coupling_size_MHz": 3.32, "highest_NQR_line_MHz": 0.971}}}, "ground_state": {"method": "r²SCAN", "program": "our DFT code", "energy_above_hull_meV_per_atom": 0, "magnetic_order_without_4f_moments": "antiferromagnetic"}, "notes_on_the_results": {"notes": ["In 10²¹ V/m², Vzz comes out as −4.03 (asymmetry 0.02) at Nd. That isn't given as a value, since the 4f electrons are frozen as a round shell, which leaves out their own gradient.", "By Löwdin's projections, O1's p orbital along the axis of Vzz holds 1.73 electrons, and the two across it 1.61 each on average; O2's p orbital along the axis of Vzz holds 1.53 electrons, and the two across it 1.70 each on average. These counts move charge from anions to cations, so they compare only between sites with like neighbours, and to about 0.03 electron. In our tests an imbalance of under 0.2 electron followed the gradient poorly.", "The remaining notes are on the crystal's structure and ground state.", "The crystal's relaxation began in space group C2/c with 30 atoms in the primitive cell, and ended within 0.03 Å of the higher symmetry of space group P6_3/m.", "Without a U, the gap in r²SCAN of a compound with moments on an open d shell can be several times too narrow.", "The ground state leaves out spin–orbit coupling, which is strong on Ru, and can change or remove the moments, and with them the order and any gap."]}, "run_times": {"this_property": ["Our DFT code, r²SCAN single point with electric field gradients (60 atoms, 48 k-points, spin-polarised): 3.3 min on 16 vCPUs (AMD EPYC).", "Our DFT code, r²SCAN single point (60 atoms, 48 k-points, spin-polarised): 4.6 min on 16 vCPUs (AMD EPYC).", "Together these used 2.1 vCPU-hours."]}}